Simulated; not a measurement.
{"formula": "TiNb5C4", "space_group": "C2/m", "property": "orbital make-up of the electronic states", "method": {"name": "r²SCAN, with Löwdin's projections of the states", "program": "our DFT code", "known_error": "In our tests on 61 crystals, our DFT code and VASP agreed within 0.05 eV on a centre and 1 point on a share nine times in ten, but another choice of orbitals often changes a share by 10 to 60% of itself, and typically moves a centre by 0.1 eV, or by 0.3 for an early metal's d and 0.7 for a metal's p."}, "notes": ["Our DFT code projects the states on free atoms' orbitals, made orthogonal by Löwdin's method, and our own script averages over energy, so counts and shares are approximate.", "A shell's centre is the mean energy of the middle 80% of its filled states, over all its element's atoms, and its marks are the means around their 10% and 90% points. Its count includes its share of the bonds, so a formally empty shell has one too.", "Energies are from the Fermi level, and states are counted down to −17 eV. A shell may have gaps between its marks, so its centre is a mean and needn't be a level. Weight in a distant band can pull a mark far out, and the centre too.", "Densities of states are of both spins, and are converged to about 5%, except beside narrow peaks and in dips. Those at the Fermi level are averaged over about 0.1 eV, so beside a steep edge they take in its tail.", "The rest of the states lies in shells that aren't named, such as most elements' outer s, or in no orbital, as between the atoms. Most metals' empty p shells aren't projected on, so their neighbours' counts and shares take in part of that weight."], "values": {"filled_shells": {"Ti 3d": {"electrons_per_atom": 2.7, "centre_eV": -3.38, "lower_mark_eV": null, "upper_mark_eV": -0.9}, "Nb 4d": {"electrons_per_atom": 4.0, "centre_eV": -2.9, "lower_mark_eV": null, "upper_mark_eV": -0.5}, "C 2p": {"electrons_per_atom": 3.2, "centre_eV": -4.11, "lower_mark_eV": -5.6, "upper_mark_eV": -2.2}}, "states_at_the_fermi_level_per_eV_per_atom": 0.38, "mean_states_per_eV_per_atom_in_ranges_from_the_fermi_level": {"−1.5 to 0 eV": 0.53, "−0.3 to 0 eV": 0.46, "0 to 0.3 eV": 0.32, "0 to 1.5 eV": 0.41}, "shares_at_the_fermi_level_percent": {"Nb 4d": 77, "Ti 3d": 10, "C 2p": 8, "the rest": 4}, "states_at_the_fermi_level_per_eV_per_atom_of_its_element": {"Ti 3d": 0.39, "Nb 4d": 0.59, "C 2p": 0.077}}, "structure": {"cell": {"a": 13.643, "b": 3.117, "c": 6.23, "beta": 103.93}, "sites": [["Ti", "2a", 0, 0, 0], ["Nb", "2c", 0, 0, 0.5], ["Nb", "4i", 0.3346, 0, 0.6752], ["Nb", "4i", 0.3356, 0, 0.1557], ["C", "4i", 0.1654, 0, 0.0855], ["C", "4i", 0.497, 0, 0.7507]], "relaxed_in": "r²SCAN", "starting_structure": "a calculated one from the Alexandria database"}, "ground_state": {"method": "r²SCAN", "program": "our DFT code", "energy_above_hull_meV_per_atom": 46, "magnetic_order": "none"}, "notes_on_the_results": {"notes": ["Part of Ti 3d lies far down, among the s bands, which pull its lower mark down to −8.3 eV, so that isn't given as a value.", "Part of Nb 4d lies far down, among the s bands, which pull its lower mark down to −7.7 eV, so that isn't given as a value.", "Within 1.5 eV of the Fermi level the density of states, per eV and atom and averaged over about 0.1 eV, is highest (0.68) at −0.40 eV. It stays above half of that from −0.88 to +0.08 eV. Within 1.5 eV of the Fermi level it is lowest (0.30) at +0.20 eV."]}, "run_times": {"this_property": ["Our DFT code, r²SCAN single point with density of states (10 atoms, 864 k-points, 5,324-point k-mesh for the density of states): 67 s on 16 vCPUs (AMD EPYC)."]}}